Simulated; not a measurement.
{"formula": "CaAu2O4", "space_group": "I4_1/a", "property": "dielectric response", "method": {"name": "r²SCAN perturbation theory, at 0 K", "program": "dft", "known_error": "In our tests against measurements, in r²SCAN, electronic permittivities over 5, in transition metals' compounds, were typically 16% too high (12 crystals), and static ones under 20 in those compounds were 13% off (10, mostly measured at room temperature)."}, "notes": ["The indices and the reflectance, at normal incidence, hold well below the gap and above the vibrations, and the polarisability is by Clausius and Mossotti's relation. A single permittivity is a mean over directions, and the single index and the reflectance follow from the mean electronic permittivity. The principal indices are listed lowest first, and the birefringence is their spread.", "Tensors have x along a and y in the plane of a and b, and a Born tensor is that of the atom at its site's listed position, with a row for each direction of the field.", "The listed frequencies are harmonic, at Γ and transverse, with each degenerate set given once. Stability away from Γ wasn't calculated.", "The values leave out spin–orbit coupling.", "The remaining notes are on the crystal's structure and ground state.", "The measured crystal that matches it was made under high pressure, and may be only metastable at normal pressure.", "In our tests on compounds of Rh, Ir, Pd, Pt or Au with oxygen or a halogen, the gap in r²SCAN was typically 30 to 50% narrower than HSE06's, which may itself be too wide.", "With spin–orbit coupling a gap in r²SCAN is usually too narrow, so it needn't be nearer the real one than the gap without."], "values": {"static_permittivity": 10.3, "electronic_permittivity": 6.12, "ionic_permittivity": 4.19, "refractive_index": 2.47, "principal_refractive_indices": [2.361, 2.361, 2.682], "birefringence": 0.321, "reflectance_below_the_gap": 0.18, "electronic_polarisability_Å3_per_formula_unit": 13.7, "static_permittivity_tensor": [[9.55, 0, 0], [0, 9.55, 0], [0, 0, 11.8]], "electronic_permittivity_tensor": [[5.58, 0, 0], [0, 5.58, 0], [0, 0, 7.19]], "born_charges_e": [{"site": "Ca", "mean": 2.64, "tensor": [[2.76, -0.07, 0], [0.07, 2.76, 0], [0, 0, 2.38]]}, {"site": "Au", "mean": 2.03, "tensor": [[2.83, 0.74, -0.32], [0.78, 0.62, 0.59], [0.52, 0.07, 2.64]]}, {"site": "O", "mean": -1.68, "tensor": [[-1.35, 0.24, 0.64], [0.18, -1.76, -0.52], [0.54, -0.57, -1.92]]}], "infrared_active_frequencies_cm-1": [123, 126, 146, 155, 163, 208, 353, 359, 543, 569, 608, 611], "permittivity_that_each_adds": [0.02, 0.17, 0.03, 0.7, 0.81, 0.68, 0.42, 0.1, 0.36, 0.0, 0.54, 0.36], "other_optical_frequencies_cm-1": [107, 139, 187, 204, 226, 237, 270, 295, 391, 475, 477, 500, 529, 587, 599, 623, 625], "highest_polar_longitudinal_frequency_cm-1": 675}, "structure": {"origin_choice": 2, "cell": {"a": 6.012, "c": 10.069}, "sites": [["Ca", "4a", 0, 0.25, 0.125], ["Au", "8d", 0, 0, 0.5], ["O", "16f", 0.1564, 0.0445, 0.3256]], "relaxed_in": "r²SCAN", "starting_structure": "a measured one from the Crystallography Open Database"}, "ground_state": {"method": "r²SCAN", "program": "dft", "energy_above_hull_meV_per_atom": 0, "magnetic_order": "none"}, "notes_on_the_results": {"notes": ["Of the 4.19 that the ions add to the mean permittivity, 0.81 comes from the vibration at 163 cm⁻¹ (kinetic energy 61% Au and 36% Ca), 0.70 from that at 155 cm⁻¹ (78% Ca and 21% Au) and 0.68 from that at 208 cm⁻¹ (51% Ca and 44% Au). The lowest vibration that adds 0.1 or more is at 126 cm⁻¹ (86% Au and 10% Ca), and adds 0.17. The polar vibrations' mean frequency, weighted by what each adds and taken over inverse squares, is 209 cm⁻¹.", "The lowest optical vibration's kinetic energy is 90% Au and 10% O, and the highest one's 100% O.", "The structure's symmetry forbids piezoelectricity."]}, "run_times": {"this_property": ["r²SCAN DFPT Γ-point phonons, permittivity and Born charges with their ground state (14 atoms, 75 k-points, 144-point k-mesh for the field's response in a reduced basis): 9.4 min on 16 vCPUs (Intel Xeon)."]}}